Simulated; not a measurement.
{"formula": "Lu2Sn2O7", "space_group": "Fd-3m", "property": "point defect", "of": {"defect": "Ce on Lu's site"}, "method": {"name": "r²SCAN supercell at one k-point, searched from several starting structures in PBEsol, corrected for its size, and set against HSE06's band edges", "program": "VASP 6.6.1, with our DFT code for the band edges and the permittivity, and pydefect 0.10.1 for the correction", "known_error": "Levels of a 4f shell weren't checked against measurement, but in r²SCAN Eu's lay 1.1 and 2.9 eV nearer the valence band, in two crystals, than an empirical model of spectra puts them; formation energies were 0.5 eV off for Schottky and Frenkel pairs, nearly all in halides, and a like calculation of neutral oxygen vacancies was 0.8 eV off."}, "notes": ["Each charge's spin was chosen at a k-point that splits degenerate levels, and in PBEsol unless another came close there, so a higher one may be the true one. Only the nearest neighbours are listed, so longer bonds may be left out. HSE06 often makes so wide a gap too narrow, by a few tenths of an eV or, in the widest, by over 2 eV, so levels may lie further from one edge or both than is given, and one just inside the true gap may be missed. The edges' error also passes into the formation energies of charged states, and of those with a shallow or localised carrier.", "The remaining notes are on the crystal's structure and ground state.", "The gap in r²SCAN is typically 20 to 30% too narrow, by our tests."], "caution": "Some of these results are doubtful; see the notes after them.", "values": {"host_band_gap_eV": 4.42, "stable_charges": [1, 0], "further_charges_may_be_stable": true, "transition_levels": [{"charges": "+1/0", "above_valence_band_eV": 2.79, "below_conduction_band_eV": 1.63}], "formation_energy_with_fermi_level_at_valence_band_top_eV": {"+1": -2.62, "0": 0.17, "-2": 9.36}, "formation_energy_with_fermi_level_in_mid_gap_eV": -0.42, "growth_for_these_energies": {"favours_the_defect": "most", "chemical_potentials_from_elements_at_0_K_eV": {"Ce": -5.54, "Lu": -5.55}, "in_equilibrium_with": ["elemental Sn", "solid SnO₂ from the Materials Project", "solid CeO₂ from the Materials Project"]}, "unpaired_electrons": {"+1": 0, "0": 1}, "capture_of_a_carrier": {"charge_before": 0, "captures": "hole", "zero_phonon_line_eV": 2.79, "relaxation_energy_eV": 0.85, "mean_phonon_energy_meV": 67, "huang_rhys_factor": 12.8, "classical_barrier_to_nonradiative_capture_eV": 1.1, "emission_peak_if_radiative_eV": 1.94, "emission_width_at_300_K_eV": 0.61}}, "structure": {"origin_choice": 2, "cell": {"a": 10.3}, "sites": [["Lu", "16c", 0, 0, 0], ["Sn", "16d", 0.5, 0.5, 0.5], ["O", "8a", 0.125, 0.125, 0.125], ["O", "48f", 0.4098, 0.125, 0.125]], "relaxed_in": "r²SCAN", "starting_structure": "a calculated one from the Materials Project"}, "ground_state": {"method": "r²SCAN", "program": "our DFT code", "energy_above_hull_meV_per_atom": 0, "magnetic_order": "none"}, "notes_on_the_results": {"notes": ["Charges from +1 to −3 were calculated, in a supercell of 88 atoms whose images lie 10.3 Å apart. There, at one mean-value k-point, away from Γ, VASP relaxed 21 defect structures with PBEsol, and then, with r²SCAN, the best at each charge that the defect held. A relaxation stops, often at its first step in the second functional, once it is predicted to gain under 4 meV more in the first or 8 meV in the second, and that gain is counted. One that runs out of steps may have up to 50 meV left. The size correction (after Kumagai and Oba) uses a static permittivity of 21.", "Aligned by the mean electrostatic potential, HSE06's valence-band top lies 0.72 eV below r²SCAN's, and its conduction-band bottom 0.21 eV above r²SCAN's, whose gap is 3.49 eV with the supercell's settings. These values leave out spin–orbit coupling, which narrows the ground state's gap by 0.02 eV. Unless it is said below, a deep level stays put while those edges move, so its depth changes by that edge's shift.", "No negative state was found to be stable in the gap (though the crossing (0/−2) lies only 0.18 eV inside the conduction band).", "At a charge of +1, it has 8 O at 2.21 to 2.47 Å, where Lu had 8 O at 2.23 to 2.45 Å. At a charge of 0, with one unpaired electron and 96% of the atoms' spin on one Ce, it has 8 O at 2.34 to 2.54 Å, where Lu had 8 O at 2.23 to 2.45 Å.", "At a charge of 0 the defect can capture a hole from the valence-band top, which frees 2.79 eV. The atoms then move, by 1.3 amu^½ Å in mass-weighted distance, and give 0.85 eV to phonons, so the emission peaks at 1.94 eV. Of that relaxation, 0.35 eV is the correction for the cell's size, mostly for the ions' polarisation beyond it. The motion and its forces are only those within the cell. By the forces that set off that motion, the phonons' mean energy is 67 meV, and so the Huang–Rhys factor is 13. That makes the band 0.56 eV wide at half its height in the cold, and 0.61 eV at 300 K. The two states' parabolas cross 1.1 eV up, which is the classical barrier to capture without light. Any error in HSE06's gap passes into these energies. Stiff modes rule the phonons' mean energy, so the Huang–Rhys factor is a lower bound. This isn't the light of a transition within Ce's own d or f shells, which wasn't calculated. The hole is taken from its band's edge, though by this method it first traps itself in this crystal, by 0.39 eV, which would lower the zero-phonon line by as much. In our tests in GaN, this method's emission peaks were 0.15 to 0.9 eV too low.", "Where Ce has a partly filled d or f shell, its levels are less sure, since r²SCAN misplaces such a shell. At a charge of −1 a state with two unpaired electrons lay lowest in PBEsol, but had some of its charge in a band. So the one that was kept, with no unpaired electrons, may be an excited state, and that charge more stable than it seems. Spin–orbit coupling is left out, though it is strong in the f shell of Ce. At a charge of −1 the extra electrons spread widely from each of the search's usual starting structures that settled in PBEsol, whose conduction band lies too low. So four distorted starting structures were relaxed again at a k-point where that band lies 1.01 eV higher. The lowest structure that kept those electrons localised was relaxed in r²SCAN at the usual k-point, and kept them there too.", "With the Fermi level at the valence-band top, the formation energy is 5.72 eV at a charge of −1 and 14.84 eV at −3. By these runs those charges are never stable, and in a larger cell the defect may not keep them.", "O₂ is taken as no richer than at 1000 K and 1 bar, and all else is at 0 K. With the Fermi level less than 2.62 eV above the valence-band top its energy is below zero, so it would form until it had pushed the Fermi level back."]}, "run_times": {"this_property": ["Our DFT code, r²SCAN single point (22 atoms, 4×4×4 k-mesh): 11 s on 4 vCPUs (AMD EPYC).", "Our DFT code, HSE06 single point (22 atoms, 3×3×3 k-mesh): 21 s on 16 vCPUs (AMD EPYC).", "Our DFT code, r²SCAN single point with band energies (22 atoms, 4×4×4 k-mesh, bands at 4 k-points): 11 s on 4 vCPUs (AMD EPYC).", "Our DFT code, r²SCAN DFPT Γ-point phonons, permittivity and Born charges with their ground state (22 atoms, 4×4×4 k-mesh, further k-points of its own for the field's response): 65 s on 16 vCPUs (AMD EPYC).", "pydefect, finite-size charge corrections, 26 runs: 2 to 4 s each on 4 vCPUs, summing to 62 s.", "Its runs, timed or not, include those on the perfect crystal, and any on an element, but not those behind its hull of competing phases."]}}